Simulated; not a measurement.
{"material": "amorphous Mg₃₆Al₃₃Si₃₁ oxide", "nominal_atomic_percent": {"Al": 13.33, "Mg": 14.55, "O": 59.6, "Si": 12.53}, "how_its_cells_were_made": "The learned potential PET-MAD-S 1.6 cooled 6 melts of about 103 atoms (starting temperature 3400 to 4000 K) at 76 to 88 K/ps, with its pressure corrected to DFT's, to 45% of their starting temperature, and then to 300 K in a few ps. VASP, in r²SCAN+rVV10 without spin, then relaxed each glass's atoms and volume at 0 K. Springs kept the hot anions from pairing. So fast a quench leaves more disorder than a real glass has, and the composition may really crystallise or unmix.", "cell": "Number 4 of 6. One cell's values scatter about the glass's.", "atoms_in_the_cell": {"Al": 14, "Mg": 15, "O": 62, "Si": 13}, "structure": {"method": "A learned potential's quench, last relaxed in r²SCAN+rVV10 by our DFT code.", "cubic_cell_side_angstrom": 10.703, "positions_angstrom": {"Al": [[3.9, 8.42, 4.87], [4.0, 4.24, 8.71], [8.07, 0.76, 5.64], [6.96, 3.88, 0.95], [3.64, 5.76, 1.04], [2.89, 1.39, 7.85], [2.56, 2.71, 5.15], [0.69, 8.62, 3.9], [7.56, 1.92, 2.91], [10.04, 10.6, 2.09], [8.18, 1.67, 10.64], [5.05, 8.1, 7.87], [5.38, 0.02, 6.62], [7.78, 6.74, 8.07]], "Mg": [[3.86, 9.36, 1.39], [2.16, 3.55, 10.47], [7.9, 9.98, 8.27], [8.09, 9.43, 0.62], [9.02, 3.58, 5.6], [5.61, 0.98, 9.75], [2.15, 8.21, 7.15], [10.43, 6.29, 5.54], [2.0, 0.19, 4.39], [5.92, 3.01, 5.34], [0.57, 0.18, 10.29], [4.56, 2.95, 2.62], [0.56, 8.04, 0.44], [6.32, 7.85, 2.52], [10.18, 4.99, 8.65]], "O": [[7.47, 7.47, 4.08], [6.05, 7.11, 9.03], [4.17, 3.03, 4.56], [2.79, 2.71, 1.49], [2.48, 1.21, 6.13], [0.65, 5.66, 3.97], [4.65, 7.4, 3.6], [4.1, 7.87, 6.45], [8.6, 8.24, 8.73], [3.51, 8.65, 8.66], [0.3, 4.1, 10.2], [4.41, 5.02, 2.49], [8.6, 1.08, 1.7], [9.61, 6.52, 7.39], [1.62, 2.06, 3.79], [7.09, 7.8, 0.71], [8.7, 5.38, 5.02], [3.46, 10.69, 2.96], [10.06, 9.64, 0.54], [0.74, 7.76, 2.39], [0.43, 8.88, 7.83], [8.48, 2.0, 4.46], [8.66, 9.32, 2.68], [9.95, 8.06, 4.76], [4.34, 10.42, 10.5], [9.97, 3.25, 7.41], [6.15, 9.45, 7.55], [0.75, 0.96, 1.43], [6.29, 5.35, 0.38], [0.24, 3.37, 2.03], [3.68, 5.32, 7.42], [4.86, 10.0, 4.97], [5.99, 5.34, 4.6], [2.85, 2.89, 8.74], [5.63, 9.59, 2.37], [0.28, 10.28, 3.57], [8.68, 3.56, 0.56], [6.46, 2.31, 0.3], [5.91, 1.27, 3.32], [5.61, 3.67, 8.59], [4.57, 7.27, 0.71], [4.54, 0.82, 7.93], [1.98, 5.8, 1.5], [7.47, 0.1, 9.99], [3.6, 4.85, 10.29], [2.18, 8.86, 4.84], [7.97, 5.1, 8.73], [10.09, 5.68, 1.53], [2.15, 9.19, 0.19], [9.88, 1.43, 9.62], [1.44, 6.48, 6.6], [7.27, 3.75, 6.54], [2.1, 0.25, 9.0], [6.81, 3.49, 2.64], [1.82, 3.95, 6.07], [7.88, 2.5, 8.79], [0.05, 6.9, 9.63], [8.03, 9.81, 5.21], [6.45, 1.22, 6.05], [8.96, 0.74, 7.19], [6.94, 6.81, 6.56], [3.29, 5.73, 4.86]], "Si": [[10.16, 4.19, 0.88], [7.31, 6.17, 5.14], [2.55, 5.36, 6.28], [10.18, 7.74, 8.38], [6.02, 6.87, 10.67], [8.58, 8.73, 4.18], [1.41, 2.24, 2.19], [5.02, 10.64, 3.41], [7.12, 3.83, 8.14], [3.07, 9.81, 9.7], [4.56, 5.77, 3.92], [0.71, 6.1, 2.47], [9.35, 1.99, 8.19]]}}, "density": {"method": "The volume that VASP's r²SCAN+rVV10 gave after the learned potential's quench.", "known_error": "It was 4% from the measured density (root mean square) in 45 oxide glasses and dense films.", "g_per_cm3": 2.84}, "thermal_conductivity": {"method": "Calculated by the harmonic theory of Allen and Feldman, in r²SCAN+rVV10 without spin, by our plane-wave PAW DFT code. That relaxed the cell's atoms again at its volume, to 0.003 eV/Å, and found its force constants by perturbation theory, at 500 eV and Γ. They were interpolated to 4×4×4 wavevectors, with the long-ranged forces of the Born charges. A mode's diffusivity sums its couplings to the others by the heat flux, and we gave that sum's delta function a Gaussian's standard deviation of 1.4 meV, which is four spacings of the lower half of the modes. The modes have Bose–Einstein statistics, and the structure is frozen at every temperature. Anharmonicity, the long free paths of sound waves, any electrons' heat and a film's interfaces are left out.", "known_error": "It usually reads low, and it failed its check on films. For about 55 bulk oxide glasses at room temperature, it gave a median 0.8 of the measured value, and 0.65 to 1.1 for eight in ten. About a quarter of those were measured as diffusivities, which we multiplied by our own heat capacities. For 19 oxide and nitride films the median was 0.8 too, but that range was 0.5 to 1.6, and it predicted the changes between one laboratory's films no better than assuming none. In–Zn and In–Ga–Zn oxides read 0.45 to 0.75, and no oxide of Hf or Zr could be checked. Other temperatures are nearly unchecked, and the cold values can be much lower still, as Si₃N₄'s was at 100 K.", "at_300_k_w_per_m_k": 1.17, "along_x_y_and_z_at_300_k_w_per_m_k": [1.13, 1.18, 1.2], "by_temperature_w_per_m_k": {"100 K": 0.513, "150 K": 0.771, "200 K": 0.954, "250 K": 1.08, "300 K": 1.17, "400 K": 1.29, "500 K": 1.35, "600 K": 1.39}}, "dielectric_response": {"method": "Perturbation theory in r²SCAN+rVV10 by our DFT code, on a shifted 2×2×2 mesh, with the ions' part from the harmonic modes at Γ. One soft mode can dominate that part in a cell.", "known_error": "These weren't themselves checked against measurements. In 356 oxide cells both constants were a median 2% above those of a method in VASP, whose static constant erred by about 25% against measured oxides. That one was 1.6 to 1.8 times too high for five of nine films with much La or Zr, and only 0.4 to 0.6 of the four highest measured constants, those of Nb₂O₅, SrTa₂O₆, LaLuO₃ and a bismuth borate.", "electronic_dielectric_constant": 2.61, "static_dielectric_constant": 7.75, "mean_born_charges_e": {"Al": 2.67, "Mg": 2.04, "O": -1.73, "Si": 3.05}}, "run_times": ["r²SCAN+rVV10 relaxation, perturbation theory with a field and Allen–Feldman sums in our DFT code (104 atoms): 422 s on 16 vCPUs (AMD EPYC)."]}